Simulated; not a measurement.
{"series": "The dislocations of Ti, each in its lowest form found", "what_changes": "the dislocation", "about": "These values are gathered from the members' own records, and the series may have further members that aren't given here. A pair of members is compared in the methods that have both. The methods disagree on it if two put it in opposite orders, each by more than any stated margin, and it's otherwise too close to tell if one is within that margin. Signs are counted likewise. A percentage is null where the mean size is within the margin. Agreement between methods doesn't show that they're right.", "quantities": [{"quantity": "the excess energy in that array, in eV for each Å of line", "methods_and_checks": ["Plane-wave PAW DFT, on periodic arrays of dislocations 1 to 4 nm apart. PBEsol relaxed the structures, or RPBE those of Fe, Co and Ni, and the other methods are single points. Three cores were compared with electron micrographs, within a check that failed on semiconductors. r²SCAN makes Al's Lomer core compact, as seen. In PBEsol, Ti's prismatic edge is 7% too narrow, and the partials of Al's 60° dislocation are 24% too far apart (18–36% by other fits, with 30% allowed). Energies, bond lengths and all other cores, including every bcc one, are unchecked."], "members": [{"member": "prismatic ⟨a⟩ edge dislocation", "PBEsol": 0.661, "RPBE": 0.689}, {"member": "basal ⟨a⟩ edge dislocation", "PBEsol": 0.673, "RPBE": 0.695}], "agreement": {"margin": 0.005, "RPBE against PBEsol": {"on_each_member's_sign": {"agree": 2, "disagree": 0}, "on_each_pair's_order": {"agree": 1, "disagree": 0}, "mean_difference": 0.025, "mean_absolute_difference_as_percent_of_the_mean_size": 3.7, "mean_absolute_difference_in_changes_between_members_as_percent_of_their_mean_size": 50.0}}}]}